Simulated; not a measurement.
{"formula": "CsRbB2Br8", "space_group": "P-3", "property": "refractive index and optical absorption", "method": {"name": "r²SCAN+rVV10 by independent particles, moved to HSE06's gap, without excitons, local fields, phonons or spin–orbit coupling", "program": "dft", "known_error": "In our tests on 54 crystals with direct gaps over 1.2 eV, it missed the refractive index measured below the gap by 3% on average, while Abbe numbers were about a quarter too high, and absorption near the edge was often only half the measured."}, "notes": ["The onsets rest on HSE06's gap, which is too narrow in such halides, and leave out excitons, which lower a real edge and so take back part of that error. In our tests on five, that gap lay from 1.5 eV under the measured edge of absorption to 0.3 above it.", "The remaining notes are on the crystal's structure and ground state.", "The gap of a halide in r²SCAN+rVV10 is typically 25 to 35% too narrow, by our tests."], "caution": "Some of these results are doubtful; see the notes after them.", "structure": {"cell": {"a": 6.61, "c": 10.296}, "sites": [["Cs", "1a", 0, 0, 0], ["Rb", "1b", 0, 0, 0.5], ["B", "2d", "1/3", "2/3", 0.2233], ["Br", "2d", "1/3", "2/3", 0.0275], ["Br", "6g", 0.02, 0.408, 0.2877]], "relaxed_in": "r²SCAN+rVV10", "starting_structure": "a calculated one from the Alexandria database"}, "values": {"refractive_index_at_long_wavelengths": 1.75, "electronic_permittivity": 3.07, "refractive_index_at_589_nm": 1.78, "refractive_index_at_589_nm_by_polarisation": {"across c": 1.78, "along c": 1.77}, "birefringence_at_long_wavelengths": 0.014, "birefringence_at_589_nm": 0.016, "abbe_number": 39, "onset_of_direct_absorption_at_1_per_μm_eV": 6.2, "onset_above_band_gap_eV": 0.23, "onset_of_direct_absorption_at_10_per_μm_eV": 6.32, "direct_absorption_at_589_nm_per_μm": 0, "efficiency_of_an_ideal_solar_cell_0.5_μm_thick_by_direct_absorption_percent": 0.0}, "ground_state": {"method": "r²SCAN+rVV10", "program": "dft", "energy_above_hull_meV_per_atom": 14, "magnetic_order": "none"}, "notes_on_the_results": {"notes": ["Every transition is moved up by 0.72 eV, which makes the least direct gap 6.01 eV, as in HSE06. The band gap in HSE06 is 5.97 eV, and without phonons nothing is absorbed between the two.", "The transition across r²SCAN+rVV10's least direct gap, at Γ, is weak: its Kane energy 2|p|²/m is 0.16 eV, as a mean over polarisations (0.24 across c and 0.00 along c). That is summed over the 2 transitions within about 0.03 eV of the lowest. The first transition at that point whose mean Kane energy is 1 eV or more lies 0.19 eV higher.", "The polarisations' onsets lie close together: their spread, from where one reaches 1 per μm to where all do, is 0.04 eV.", "Up to 13 eV, the mean ε₂, smoothed by 0.1 eV, has peaks of 4.1 at 7.5 eV, 4.3 at 8.5 eV, 5.3 at 9.6 eV and 4.3 at 10.6 eV.", "Spin–orbit coupling, which is left out, narrows the least direct gap by 0.14 eV, and may move the onsets by as much."]}, "run_times": {"this_property": ["HSE06 single point with band energies (12 atoms, 18 k-points, bands at 5 k-points): 16 s on 16 vCPUs (Intel Xeon).", "r²SCAN+rVV10 single point with independent-particle optics (12 atoms, 48 k-points, 108 bands, k·p interpolation between the k-points): 70 s on 4 vCPUs (Intel Xeon).", "r²SCAN+rVV10 single point with independent-particle optics (12 atoms, 48 k-points, 1 k-point for the optics, 37 empty bands): 33 s on 4 vCPUs (Intel Xeon).", "Together these used 11 vCPU-minutes."]}}